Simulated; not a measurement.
{"property": "XPS core-level shifts at a defect", "host": "zinc-blende GaP", "formula": "GaP", "space_group": "F-43m", "defect": "a vacancy of Ga next to an interstitial H", "symbol": "v_Ga–H_i(-2)", "charge": -2, "series": ["Core-level shifts of the host's atoms around an interstitial guest next to a vacancy of Ga in zinc-blende GaP"], "method": "Every value is calculated by DFT, and not measured, in the plane-wave PAW program VASP 6.6.1. The cell has 216 sites, on a lattice from r²SCAN in our DFT code, with one mean-value k-point, a cutoff of 410 eV, a finer grid for the density than usual and the PAW files Ga_GW, H and P_GW. The Ga that gets a hole has Ga_d_GW instead, whose d shell is in the valence, both with the hole and without, but not in the relaxation or the table of atoms. The start is the lowest state of this charge in an earlier search of many sites, shapes and spins, in r²SCAN and HSE06. Its relaxation is in the meta-GGA r²SCAN, as a closed shell. That state's bonds, charges and core levels are used to choose at most three atoms, within 5.5 Å of the defect. On that structure, r²SCAN, the screened hybrid HSE06 and the GGA PBEsol give each one's binding energy as the difference of two total energies (ΔSCF), without and with a whole core hole. Its electron leaves the cell, the valence electrons relax, and the atoms and the other core electrons are held. The hole has no spin, and there is no spin–orbit coupling. Such an energy holds a constant of the PAW file, so only its shift is given, from a reference in the same supercell. Our own code aligns each cell with the perfect one by its far atoms' core levels, and takes out the potential of a charged defect's images, as Kumagai and Oba's point charges (Phys. Rev. B 89, 195205) in the crystal's calculated static permittivity. Bader charges are from critic2, with the smooth valence density summed in the whole density's basins, so they can differ from all-electron ones. The warm-ups start from neutral atoms' density, which in a charged cell draws a harmless warning from VASP's mixer (BRMIX).", "definitions": "A positive shift is to a higher binding energy. It's that between two peaks of one sample, with one Fermi level, in the limit of few defects. A defect that moves the Fermi level also moves all the peaks together, which isn't counted. A charged defect's own potential is counted, with no screening by free carriers or by a nearby defect of the other sign. The initial-state part is from the Kohn–Sham core level in the ground state, and the screening part is the rest, which is negative where the electrons screen the hole better than at the reference. The final state is the one that an SCF with a closed shell reached, and there are no satellites, widths or intensities. Few atoms lie beside a dilute defect, so a shift doesn't show that its peak could be seen. A small v is a vacancy.", "lab_check": "This method missed its lab check, whose mark was a mean miss of 25%. On 36 shifts of a host's atom with one or two known bonds changed, r²SCAN's mean miss was 0.63 eV, or 56% of the measured shifts' mean size (59% in HSE06 and 52% in PBEsol). Of the 34 that were measured at 0.3 eV or more, it gave 33 the right sign and 1 almost no shift, but it gave the smaller shift of Si–H in silicon the wrong sign. All are lines of O, C, Si, Ge or As, so no metal's line was checked, and none was measured at a lone defect in a bulk crystal. They are of the same bond at a surface, at an interface or in a film, where its strain, screening and charge differ. Our shift was too large in 13 of the 14 where our defect was charged (mostly O–H), and too small in 15 of the 22 where it was neutral. On 6 shifts between two forms of a guest, mostly in heavily doped or implanted samples, r²SCAN's mean miss was 2.55 eV (89%), with every sign right. Most of that miss is from two shifts in SiO₂ between forms of opposite charge, which it made about 2.5 times too large.", "known_error": "In our tests in r²SCAN, a cell about twice as large moved 35 shifts at 16 charged defects by a mean 0.02 eV (1.5% of their mean size) and at most 0.08, and 12 shifts at 6 neutral ones by a mean 0.04 eV (6%) and at most 0.15, at a deep defect in silicon. A cutoff of 600 eV with harder PAW files for the light elements moved 20 shifts by a mean 0.01 eV (0.7%). Like atoms' core levels in the perfect cells differ by up to 0.04 eV, and mostly by under 0.01, so a shift of under 0.1 eV means little. Searching 61 defects again, with three times the random moves, found a lower state at 7 of their 183 stable charges (4%).", "notes": ["H has no core level.", "With one k-point, atoms that should be alike beside a deep defect in silicon can differ in their places and shifts, and the most shifted of them is the one given. This host has shown the same error.", "In our tests on a few gas molecules, the frozen core of this PAW file for P made P 2p shifts about 8% larger than all-electron ΔSCF's in PySCF."], "lines": [{"line": "P 2p", "atom": "P2", "which": "a P that is bonded to H, and is on or near a site of its own, 1.4 Å from the nearest part of the defect", "neighbours_in_r²SCAN": "1 H at 1.42 Å and 3 Ga at 2.36 Å", "Bader_charge_in_r²SCAN_e": -0.08, "against": "the line of P in the perfect crystal", "shift_eV": {"r²SCAN": -0.14, "HSE06": -0.15, "PBEsol": -0.19}, "agreement_between_methods": "The three methods agree on the sign. They span 0.05 eV, or 31% of their mean size.", "parts_in_r²SCAN_eV": {"initial_state": -0.35, "screening": 0.21}, "alignment_and_images_included_in_r²SCAN_eV": -0.46, "reference_sites_in_r²SCAN": [{"neighbours": "4 Ga at 2.36 Å", "Bader_charge_e": -0.8}]}, {"line": "P 2p", "atom": "P5", "which": "of the P at and around the defect, the one with the largest initial-state shift, which is on or near a site of its own, 2.2 Å from the nearest part of the defect", "neighbours_in_r²SCAN": "3 Ga at 2.31 to 2.32 Å", "Bader_charge_in_r²SCAN_e": -0.71, "against": "the line of P in the perfect crystal", "shift_eV": {"r²SCAN": -1.38, "HSE06": -1.4, "PBEsol": -1.27}, "agreement_between_methods": "The three methods agree on the sign. They span 0.13 eV, or 10% of their mean size.", "parts_in_r²SCAN_eV": {"initial_state": -1.39, "screening": 0.01}, "alignment_and_images_included_in_r²SCAN_eV": -0.45, "reference_sites_in_r²SCAN": [{"neighbours": "4 Ga at 2.36 Å", "Bader_charge_e": -0.8}]}, {"line": "Ga 2p", "atom": "Ga17", "which": "of the Ga at and around the defect, the one with the largest initial-state shift, which is on or near a site of its own, 3.8 Å from the nearest part of the defect", "neighbours_in_r²SCAN": "4 P at 2.31 to 2.39 Å", "Bader_charge_in_r²SCAN_e": 0.77, "against": "the line of Ga in the perfect crystal", "shift_eV": {"r²SCAN": -0.76, "HSE06": -0.77, "PBEsol": -0.72}, "agreement_between_methods": "The three methods agree on the sign. They span 0.05 eV, or 7% of their mean size.", "parts_in_r²SCAN_eV": {"initial_state": -0.75, "screening": -0.01}, "alignment_and_images_included_in_r²SCAN_eV": -0.44, "reference_sites_in_r²SCAN": [{"neighbours": "4 P at 2.36 Å", "Bader_charge_e": 0.8}]}], "structure_in_r²SCAN": {"shape": "One H lies between the sites, with 1 P at 1.42 Å. A 4-fold site of Ga is empty, 1.07 Å from the H.", "largest_force_eV_per_Å": 0.02, "triplet_above_the_closed_shell_at_this_structure_and_k_point_eV": 1.85, "nearest_and_most_shifted_atoms": {"columns": "atom, x, y and z (Å from the defect's middle), Bader charge (e), and initial-state shift (eV; Ga 2p and P 2p) from its own site in the perfect crystal, or for one of the defect's own atoms from its reference. The initial-state shifts of Ga are rough here, with the d shell frozen, which has moved them by up to 0.6 eV, or more than their size", "rows": ["H1 -0.313 -0.308 0.307 -0.38 –", "P2 -1.126 -1.128 1.129 -0.08 -0.35", "P3 -0.939 1.548 -1.547 -0.70 -1.37", "P4 1.554 -0.949 -1.554 -0.71 -1.39", "P5 1.554 1.556 0.950 -0.71 -1.39", "Ga6 -2.428 -2.433 -0.340 +0.79 -0.45", "Ga7 -2.427 0.341 2.433 +0.79 -0.45", "Ga8 0.346 -2.430 2.431 +0.79 -0.44", "Ga9 0.246 2.959 -2.958 +0.78 -0.73", "Ga10 2.967 0.238 -2.961 +0.78 -0.73", "Ga11 2.967 2.962 -0.237 +0.78 -0.73", "Ga12 -2.340 2.982 -0.390 +0.77 -0.73", "Ga13 -2.341 0.391 -2.981 +0.77 -0.73", "Ga14 2.988 -2.347 -0.394 +0.77 -0.74", "Ga15 2.988 0.395 2.348 +0.77 -0.74", "Ga16 0.398 -2.351 -2.986 +0.77 -0.74", "Ga17 0.398 2.987 2.352 +0.77 -0.74"]}, "primitive_cell_Å": ["2.7260 -2.7260 0.0000", "-2.7260 0.0000 -2.7260", "2.7260 2.7260 0.0000"], "supercell_matrix": [[-3, -6, -3], [-3, 0, 3], [-3, 0, -3]], "nearest_image_Å": 16.4}, "run_times": ["r²SCAN relaxation in VASP, with core levels and a triplet's single point (216 atoms): 1,125 s on 16 vCPUs (AMD EPYC).", "r²SCAN relaxation of the perfect cell in VASP, with core levels (216 atoms): 505 s on 16 vCPUs (AMD EPYC).", "r²SCAN single point in VASP, and its Bader charges in critic2, 2 runs (216 atoms): 823 to 1,073 s each on 16 vCPUs (AMD EPYC, Intel Xeon).", "r²SCAN single points without a core hole and with each, in VASP, from a semilocal warm-up, 4 runs (216 atoms): 594 to 1,272 s each on 16 vCPUs (AMD EPYC, Intel Xeon).", "HSE06 single point without a core hole, in VASP, from a semilocal warm-up, 4 runs (216 atoms): 1,698 to 2,175 s each on 16 vCPUs (AMD EPYC, Intel Xeon).", "HSE06 single point with a core hole, in VASP, from a semilocal warm-up, 5 runs (216 atoms): 1,320 to 2,580 s each on 16 vCPUs (AMD EPYC, Intel Xeon).", "PBEsol single points without a core hole and with each, in VASP, from a semilocal warm-up, 4 runs (216 atoms): 366 to 945 s each on 16 vCPUs (AMD EPYC).", "PBEsol single point without a core hole, in VASP, from a semilocal warm-up (216 atoms): 176 s on 16 vCPUs (Intel Xeon)."]}